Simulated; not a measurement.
{"formula": "Gd2RhGa4Ge2", "space_group": "I4/mmm", "property": "orbital make-up of the electronic states", "method": {"name": "r²SCAN, with Löwdin's projections of the states", "program": "our DFT code", "known_error": "In our tests on 61 crystals, our DFT code and VASP agreed within 0.05 eV on a centre and 1 point on a share nine times in ten, but another choice of orbitals often changes a share by 10 to 60% of itself, and typically moves a centre by 0.1 eV, or by 0.3 for an early metal's d and 0.7 for a metal's p."}, "notes": ["Our DFT code projects the states on free atoms' orbitals, made orthogonal by Löwdin's method, and our own script averages over energy, so counts and shares are approximate.", "A shell's centre is the mean energy of the middle 80% of its filled states, over all its element's atoms, and its marks are the means around their 10% and 90% points. Its count includes its share of the bonds, so a formally empty shell has one too.", "r²SCAN puts Gd's filled 4f states about 3 eV too high, and its empty ones too low.", "Energies are from the Fermi level, and states are counted down to −12 eV, or −17 for Gd 5d, Ga 4s, Ga 4p, Ge 4s and Ge 4p. A shell may have gaps between its marks, so its centre is a mean and needn't be a level. Weight in a distant band can pull a mark far out, and the centre too.", "Densities of states are of both spins, and are converged to about 5%, except beside narrow peaks and in dips. Those at the Fermi level are averaged over about 0.1 eV, so beside a steep edge they take in its tail.", "The rest of the states lies in shells that aren't named, such as most elements' outer s, or in no orbital, as between the atoms. Most metals' empty p shells aren't projected on, so their neighbours' counts and shares take in part of that weight.", "The d shell of Gd is wide enough to take in part of the neighbours' states, so its weight in the filled states and at the Fermi level can be too high.", "These states are calculated without spin–orbit coupling, which would split Gd 4f.", "The remaining notes are on the crystal's structure and ground state.", "r²SCAN can choose the wrong magnetic order in a metal."], "structure": {"cell": {"a": 4.248, "c": 19.487}, "sites": [["Gd", "4e", 0, 0, 0.1799], ["Rh", "2a", 0, 0, 0], ["Ga", "8g", 0, 0.5, 0.0687], ["Ge", "4e", 0, 0, 0.333]], "relaxed_in": "r²SCAN", "starting_structure": "a calculated one, made by putting other elements into a structure from the Materials Project or the Crystallography Open Database and relaxing it with the learned potential PET-OMat"}, "values": {"filled_shells": {"Gd 5d": {"electrons_per_atom": 2.3, "centre_eV": -2.66, "lower_mark_eV": -7.7, "upper_mark_eV": -0.4}, "Gd 4f": {"electrons_per_atom": 7.1, "centre_eV": -5.31, "lower_mark_eV": -5.4, "upper_mark_eV": -5.3}, "Rh 4d": {"electrons_per_atom": 8.4, "centre_eV": -3.21, "lower_mark_eV": -5.4, "upper_mark_eV": -1.7}, "Ga 4s": {"electrons_per_atom": 1.0, "centre_eV": -6.83, "lower_mark_eV": -10.1, "upper_mark_eV": -2.8}, "Ga 4p": {"electrons_per_atom": 1.9, "centre_eV": -3.96, "lower_mark_eV": -9.0, "upper_mark_eV": -0.9}, "Ge 4s": {"electrons_per_atom": 1.3, "centre_eV": -8.43, "lower_mark_eV": -10.2, "upper_mark_eV": -5.2}, "Ge 4p": {"electrons_per_atom": 2.8, "centre_eV": -2.59, "lower_mark_eV": -6.0, "upper_mark_eV": -0.9}}, "states_at_the_fermi_level_per_eV_per_atom": 0.28, "mean_states_per_eV_per_atom_in_ranges_from_the_fermi_level": {"−1.5 to 0 eV": 0.35, "−0.3 to 0 eV": 0.37, "0 to 0.3 eV": 0.3, "0 to 1.5 eV": 0.41}, "shares_at_the_fermi_level_percent": {"Gd 5d": 32, "Ge 4p": 22, "Ga 4p": 21, "Ga 4s": 8, "Rh 4d": 7, "Gd 4f": 5, "Ge 4s": 1, "the rest": 3}, "states_at_the_fermi_level_per_eV_per_atom_of_its_element": {"Gd 5d": 0.41, "Gd 4f": 0.058, "Rh 4d": 0.18, "Ga 4s": 0.05, "Ga 4p": 0.13, "Ge 4s": 0.015, "Ge 4p": 0.28}}, "ground_state": {"method": "r²SCAN", "program": "our DFT code", "energy_above_hull_meV_per_atom": 6, "magnetic_order": "antiferromagnetic"}, "notes_on_the_results": {"notes": ["Within 1.5 eV of the Fermi level the density of states, per eV and atom and averaged over about 0.1 eV, is highest (0.86) at the upper end of that range. Within 1.5 eV of the Fermi level it is lowest (0.25) at +0.95 eV."]}, "run_times": {"this_property": ["Our DFT code, r²SCAN single point with density of states (18 atoms, 405 k-points, 2,048-point k-mesh for the density of states, spin-polarised): 6.9 min on 16 vCPUs (Intel Xeon)."]}}